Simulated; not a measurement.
{"formula": "SrZrIr2Al", "space_group": "I-4m2", "property": "Mössbauer parameters", "of": {"nucleus": "193Ir"}, "method": {"name": "r²SCAN", "program": "dft", "known_error": "These runs use's own PAW data, which differ from the ground state's."}, "notes": ["Spin–orbit coupling is left out, which can move the gradients at and beside Ir. In our tests it moved some heavy elements' by next to nothing, and Bi's in Bi₂Se₃ by over half.", "Where the asymmetry is near 1, the signs and Vzz's axis say little."], "values": {"sites": {"Ir": {"isomer_shift_mm_per_s": 2.09, "quadrupole_splitting_mm_per_s": 3.31, "Vzz_1e21_V_per_m2": 18.7, "asymmetry": 0.97}}}, "structure": {"cell": {"a": 4.297, "c": 11.367}, "sites": [["Sr", "2a", 0, 0, 0], ["Zr", "2c", 0, 0.5, 0.25], ["Ir", "4e", 0, 0, 0.3851], ["Al", "2d", 0, 0.5, 0.75]], "relaxed_in": "r²SCAN", "starting_structure": "a calculated one from the Alexandria database"}, "ground_state": {"method": "r²SCAN", "program": "dft", "energy_above_hull_meV_per_atom": 35, "magnetic_order": "none"}, "notes_on_the_results": {"notes": ["The parameters are for atoms at rest. Velocities are for the γ ray of 73 keV. The splitting has the sign of eQVzz, for the ground level's tabulated quadrupole moment Q of +751 mb (Stone, IAEA, INDC(NDS)-0833, 2021).", "At Ir the asymmetry is so near 1 that the quadrupole splitting and Vzz have no sign.", "By Löwdin's projections in the DFT code, Ir's d orbitals hold 8.13 electrons, and dxy + dx²−y² − (dxz + dyz)/2 − dz² is +0.17, with z along the axis of Vzz. These counts move charge from anions to cations, so they compare only between sites with like neighbours, and to about 0.03 electron. A positive imbalance makes Vzz more positive, but uneven p orbitals, which aren't counted, often outweigh it.", "The isomer shift is against Ir metal, from the density at the nucleus by a straight line that is fitted to the measured shifts of 7 sites. So few sites make the known error itself unsure, and five of them are complex ions, which we calculated in salts of our own choice."]}, "run_times": {"this_property": ["r²SCAN single point with electric field gradients (5 atoms, 4,000 k-points): 1.9 min on 4 vCPUs (Intel Xeon).", "r²SCAN single point with electric field gradients on a coarser k-mesh as a check (5 atoms, 1,944 k-points): 46 s on 4 vCPUs (Intel Xeon).", "r²SCAN single point (5 atoms, 864 k-points): 18 s on 4 vCPUs (Intel Xeon).", "Together these used 12 vCPU-minutes."]}}